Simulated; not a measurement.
{"formula": "CaRuIr2Ga4", "space_group": "R-3m", "property": "electric field gradients and quadrupole couplings", "method": {"name": "r²SCAN", "program": "dft", "known_error": "These runs use's own PAW data, which differ from the ground state's."}, "notes": ["The gradients are for atoms at rest. Vzz is the tensor's principal value of largest size. A coupling is the size of eQVzz/h, for the isotope's tabulated quadrupole moment Q (Stone, IAEA, INDC(NDS)-0833, 2021). A site's number counts its element's sites in the structure's order.", "Spin–orbit coupling is left out, which can move the gradients at and beside Ir. In our tests it moved some heavy elements' by next to nothing, and Bi's in Bi₂Se₃ by over half."], "caution": "Some of these results are doubtful; see the notes after them.", "values": {"sites": {"Ca": {"Vzz_1e21_V_per_m2": -0.53, "asymmetry": 0.0, "isotope": "43Ca", "quadrupole_coupling_size_MHz": 0.522, "highest_NQR_line_MHz": 0.112}, "Ru": {"Vzz_1e21_V_per_m2": -2.63, "asymmetry": 0.0, "isotope": "101Ru", "quadrupole_coupling_size_MHz": 29.2, "highest_NQR_line_MHz": 8.76}, "Ir": {"Vzz_1e21_V_per_m2": -1.69, "asymmetry": 0.0, "Vzz_axis": "along c (towards a neighbouring Ga)", "isotope": "191Ir", "quadrupole_coupling_size_MHz": 33.3, "highest_NQR_line_MHz": 16.7}, "Ga1": {"Vzz_1e21_V_per_m2": 5.96, "asymmetry": 0.0, "isotope": "69Ga", "quadrupole_coupling_size_MHz": 24.7, "highest_NQR_line_MHz": 12.3}, "Ga2": {"Vzz_1e21_V_per_m2": 6.25, "asymmetry": 0.0, "isotope": "69Ga", "quadrupole_coupling_size_MHz": 25.8, "highest_NQR_line_MHz": 12.9}}}, "structure": {"cell": {"a": 4.19, "c": 26.409}, "sites": [["Ca", "3a", 0, 0, 0], ["Ru", "3b", 0, 0, 0.5], ["Ir", "6c", 0, 0, 0.2372], ["Ga", "6c", 0, 0, 0.1333], ["Ga", "6c", 0, 0, 0.404]], "relaxed_in": "r²SCAN", "starting_structure": "a calculated one from the Alexandria database"}, "ground_state": {"method": "r²SCAN", "program": "dft", "energy_above_hull_meV_per_atom": 49, "magnetic_order": "none"}, "notes_on_the_results": {"notes": ["By Löwdin's projections in the DFT code, Ir's d orbitals hold 8.12 electrons, and dxy + dx²−y² − (dxz + dyz)/2 − dz² is −0.02, with z along the axis of Vzz. These counts move charge from anions to cations, so they compare only between sites with like neighbours, and to about 0.03 electron. A positive imbalance makes Vzz more positive, but uneven p orbitals, which aren't counted, often outweigh it.", "The gradient at Ir is less sure than the known error says.", "At Ca, Ru, Ga1 and Ga2, a coarser mesh of k-points may change the gradient by up to a quarter, or by 0.04 × 10²¹ V/m² where it is small."]}, "run_times": {"this_property": ["r²SCAN single point with electric field gradients (8 atoms, 3,200 k-points): 85 s on 4 vCPUs (Intel Xeon).", "r²SCAN single point with electric field gradients on a coarser k-mesh as a check (8 atoms, 1,350 k-points): 42 s on 4 vCPUs (Intel Xeon).", "r²SCAN single point (8 atoms, 722 k-points): 23 s on 4 vCPUs (AMD EPYC).", "Together these used 10 vCPU-minutes."]}}